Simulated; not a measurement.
{"formula": "YCo2Ga2", "space_group": "P4/nmm", "property": "Bader charges", "method": {"name": "r²SCAN, with Bader's analysis of the density", "program": "our DFT code", "known_error": "In our tests on over 100 crystals, our DFT code's and VASP's mean charges of an element differed by 0.01 e in the median, and by about 0.3 e at most, in perchlorates, where our DFT code's match a calculation with all the electrons."}, "notes": ["Sites are numbered by element in the order of the structure's list, and are given only where an element's atoms differ by 0.05 e or more.", "A Bader charge is not an oxidation state: in a salt it's usually smaller, and in an alloy it also counts how the atoms share the space.", "Our own script averages the atoms' charges, and gives any maximum of the density on a bond between two like atoms of a non-metal or metalloid to those atoms.", "Electrons between the atoms, as in an electride, count as an atom's unless the density has a maximum there.", "The remaining notes are on the crystal's structure and ground state.", "r²SCAN puts the magnetic metals Cr, Fe and Co too low in energy beside many of their compounds, so one that has been made can seem unstable, most of all where that element is among its competing phases.", "r²SCAN can give a metal moments that are too large, or that the real one lacks, and can choose the wrong order."], "caution": "The crystal's structure or ground state is in some doubt; see the notes after the results.", "structure": {"origin_choice": 2, "cell": {"a": 4.115, "c": 9.441}, "sites": [["Y", "2c", 0.25, 0.25, 0.2389], ["Co", "2a", 0.75, 0.25, 0], ["Co", "2c", 0.25, 0.25, 0.6267], ["Ga", "2b", 0.75, 0.25, 0.5], ["Ga", "2c", 0.25, 0.25, 0.8746]], "relaxed_in": "r²SCAN", "starting_structure": "a calculated one from the Alexandria database"}, "values": {"mean_charges_e": {"Y": 1.75, "Co": -0.63, "Ga": -0.25}, "charges_of_unlike_sites_e": {"Co1": -0.5, "Co2": -0.75, "Ga1": -0.12, "Ga2": -0.38}, "mean_basin_volumes_Å3": {"Y": 15.2, "Co": 15.9, "Ga": 16.5}}, "ground_state": {"method": "r²SCAN", "program": "our DFT code", "energy_above_hull_meV_per_atom": 146, "magnetic_order": "antiferromagnetic"}, "notes_on_the_results": {"notes": ["The remaining notes are on the crystal's structure and ground state.", "Another structure of this formula, one from OQMD in space group I4/mmm, lies 52 meV per atom below the crystal."]}, "run_times": {"this_property": ["Our DFT code, r²SCAN single point with Bader charges (10 atoms, 576 k-points, spin-polarised): 60 s on 16 vCPUs (Intel Xeon)."]}}